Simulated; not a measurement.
{"formula": "Ag2NiScF7", "space_group": "Imm2", "property": "surface energy and band edges", "of": {"face": "(0 0 1)", "terminations": ["F, with 2 F at 0.57 Å beneath it as cut", "4 F, with Ag2Sc2 at 0.56 Å, 4 F at 1.13 Å, F at 1.84 Å and Ag2F2 at 2.25 Å beneath it as cut"]}, "method": {"name": "r²SCAN+U (U = 2.4 eV on Ni) on a slab", "program": "dft"}, "notes": ["The cut breaks 5.1 Ni–F (2.00 Å), 2.6 Ag–F (2.35 Å) and 2.6 Sc–F (2.04 Å) bonds per nm², for the two new faces together.", "The slab's two sides differ, so its energy and stress are their means, and any pair of numbers is in the order of the terminations.", "With a U, the d or f electrons at a face may have several states, and no other was sought.", "The slab is bare and stoichiometric. A learned potential (PET-OMat) chose its cut.", "The remaining notes are on the crystal's structure and ground state.", "In our tests on five chlorides and bromides, the gap in r²SCAN with a U was up to 1.5 eV too narrow. We have tested no fluoride, whose gap may be several eV too narrow.", "r²SCAN+U can choose the wrong magnetic order, or give one to a crystal that really has none."], "caution": "Some of these results are doubtful; see the notes after them.", "values": {"mean_surface_energy_J_per_m2": null, "ionisation_energy_eV": null, "electron_affinity_eV": null}, "structure": {"cell": {"a": 7.432, "b": 10.525, "c": 7.778}, "sites": [["Ag", "4c", 0.2421, 0, 0], ["Ag", "4d", 0, 0.2658, 0.2105], ["Ni", "4c", 0.2481, 0, 0.4618], ["Sc", "4d", 0, 0.2481, 0.7148], ["F", "2a", 0, 0, 0.371], ["F", "2b", 0, 0.5, 0.0482], ["F", "4d", 0, 0.1545, 0.944], ["F", "4d", 0, 0.3487, 0.4907], ["F", "8e", 0.1978, 0.1325, 0.6392], ["F", "8e", 0.1999, 0.3666, 0.7848]], "relaxed_in": "r²SCAN+U (U = 2.4 eV on Ni)", "starting_structure": "a calculated one from the Materials Cloud three-dimensional crystals database, as copied in the data set Massive Atomic Diversity", "slab": {"atoms": 110, "thickness_A": 19.4, "surface_cell": {"a": 7.43, "b": 10.53, "gamma": 90.0}}}, "ground_state": {"method": "r²SCAN+U", "program": "dft", "energy_above_hull_meV_per_atom": 13, "magnetic_order": "antiferromagnetic"}, "notes_on_the_results": {"notes": ["As cut, the slab has an electric field inside, from a polar cut or from charge that passes between its sides, and it wasn't relaxed. Another termination of this face needn't have one. Such a field tilts a slab's levels, and makes its energy depend on its thickness. So its figures are unreliable, and none is given as a value."], "on_the_method": {"known_error": "None applies, since it gives no value."}}, "run_times": {"this_property": ["The learned potential PET-OMat, first guess at the structure, which DFT may not use (22 atoms): 11 s on 4 vCPUs (AMD EPYC).", "The learned potential PET-OMat, screening and relaxations of candidate slabs, 6 runs: from 9 s (at most 96 atoms) to 11 min (at most 96 atoms, 11 faces) on 16 vCPUs (AMD EPYC), summing to 25 min.", "r²SCAN+U single point, 22 runs (spin-polarised): from 23 s (22 atoms, 42 k-points) to 34 min (154 atoms, 9 k-points, cell with vacuum) on 16 vCPUs (Intel Xeon), summing to 2.8 h.", "r²SCAN+U single point (22 atoms, 36 k-points, spin-polarised): 86 s on 4 vCPUs (Intel Xeon).", "r²SCAN+U single point, 2 runs (132 atoms, spin-polarised, cell with vacuum): 13 min (32 k-points) and 13 min (36 k-points) on 32 vCPUs (Intel Xeon).", "r²SCAN+U relaxation in a fixed cell, 4 runs (6 k-points, spin-polarised, cell with vacuum): from 9.4 min (88 atoms, 14 steps) to 17 min (132 atoms, 10 steps) on 16 vCPUs (Intel Xeon), summing to 51 min.", "r²SCAN+U single point with band energies, 2 runs (132 atoms, 6 k-points, bands at 17 k-points, spin-polarised, cell with vacuum): 17 to 24 min each on 16 vCPUs (Intel Xeon).", "r²SCAN+U single point with band energies (22 atoms, 3×3×3 k-mesh, bands at 1 k-point, spin-polarised): 57 s on 4 vCPUs (Intel Xeon).", "HSE06 single point with band energies (22 atoms, 3×3×3 k-mesh, bands at 1 k-point, spin-polarised): 96 s on 16 vCPUs (AMD EPYC).", "Together these used 91 vCPU-hours.", "These runs were for 9 cuts of its faces together."]}}